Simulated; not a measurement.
{"formula": "Ti6CN2", "space_group": "P4_2/mnm", "property": "Bader charges", "method": {"name": "r²SCAN, with Bader's analysis of the density", "program": "our DFT code", "known_error": "In our tests on over 100 crystals, our DFT code's and VASP's mean charges of an element differed by 0.01 e in the median, and by about 0.3 e at most, in perchlorates, where our DFT code's match a calculation with all the electrons."}, "notes": ["Sites are numbered by element in the order of the structure's list, and are given only where an element's atoms differ by 0.05 e or more.", "A Bader charge is not an oxidation state: in a salt it's usually smaller, and in an alloy it also counts how the atoms share the space.", "Our own script averages the atoms' charges, and gives any maximum of the density on a bond between two like atoms of a non-metal or metalloid to those atoms.", "Electrons between the atoms, as in an electride, count as an atom's unless the density has a maximum there."], "values": {"mean_charges_e": {"Ti": 1.09, "C": -2.42, "N": -2.05}, "charges_of_unlike_sites_e": {"Ti1": 1.16, "Ti2": 1.05}, "mean_basin_volumes_Å3": {"Ti": 12.3, "C": 14.8, "N": 12.1}}, "structure": {"cell": {"a": 4.958, "c": 9.179}, "sites": [["Ti", "4f", 0.2983, 0.2983, 0], ["Ti", "8j", 0.2972, 0.2972, 0.3302], ["C", "2a", 0, 0, 0], ["N", "4e", 0, 0, 0.3344]], "relaxed_in": "r²SCAN", "starting_structure": "a calculated one from the Alexandria database"}, "ground_state": {"method": "r²SCAN", "program": "our DFT code", "energy_above_hull_meV_per_atom": 0, "magnetic_order": "none"}, "run_times": {"this_property": ["Our DFT code, r²SCAN single point with Bader charges (18 atoms, 384 k-points): 47 s on 4 vCPUs (AMD EPYC)."]}}